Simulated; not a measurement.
{"formula": "Rb4PdSbCl12", "space_group": "P4/mmm", "property": "electric field gradients and quadrupole couplings", "method": {"name": "r²SCAN+rVV10", "program": "dft", "known_error": "In our tests on 74 crystals, none a known magnet or with a U, 83 quadrupole couplings lay typically 10% from the measured ones, but small ones can be far off, and in four salts with nearly degenerate d orbitals Fe's Mössbauer splittings were mostly 1.6 to 3 times too large."}, "notes": ["The gradients are for atoms at rest. Vzz is the tensor's principal value of largest size. A coupling is the size of eQVzz/h, for the isotope's tabulated quadrupole moment Q (Stone, IAEA, INDC(NDS)-0833, 2021). A site's number counts its element's sites in the structure's order.", "Spin–orbit coupling is left out, which can move the gradients at and beside Sb. In our tests it moved some heavy elements' by next to nothing, and Bi's in Bi₂Se₃ by over half.", "The gradients are those of the magnetic state, whose order, uneven filling of the orbitals or slight distortion can give a site a gradient or an asymmetry that the structure's symmetry forbids. Where it makes a site's atoms differ, the largest is given. An NQR line leaves out the hyperfine field of that order, which would split it.", "The remaining notes are on the crystal's structure and ground state.", "Without a U, r²SCAN+rVV10 can turn an insulating oxide or halide with moments into a metal.", "r²SCAN+rVV10 can give a metal moments that are too large, or that the real one lacks, and can choose the wrong order."], "caution": "Some of these results are doubtful; see the notes after them.", "values": {"sites": {"Rb": {"Vzz_1e21_V_per_m2": -0.53, "asymmetry": 0.73, "isotope": "87Rb", "quadrupole_coupling_size_MHz": 1.72, "highest_NQR_line_MHz": 0.932}, "Pd": {"Vzz_1e21_V_per_m2": null}, "Sb": {"Vzz_1e21_V_per_m2": 1.08, "asymmetry": 0.0, "isotope": "121Sb", "quadrupole_coupling_size_MHz": 14.2, "highest_NQR_line_MHz": 4.27}, "Cl1": {"Vzz_1e21_V_per_m2": 26.0, "asymmetry": 0.0, "Vzz_axis": "along c (towards a neighbouring Pd)", "isotope": "35Cl", "quadrupole_coupling_size_MHz": 51.3, "highest_NQR_line_MHz": 25.6}, "Cl2": {"Vzz_1e21_V_per_m2": 17.2, "asymmetry": 0.0, "Vzz_axis": "along c (towards a neighbouring Sb)", "isotope": "35Cl", "quadrupole_coupling_size_MHz": 34.0, "highest_NQR_line_MHz": 17.0}, "Cl3": {"Vzz_1e21_V_per_m2": 24.9, "asymmetry": 0.01, "Vzz_axis": "at right angles to c (towards a neighbouring Pd)", "isotope": "35Cl", "quadrupole_coupling_size_MHz": 49.3, "highest_NQR_line_MHz": 24.6}, "Cl4": {"Vzz_1e21_V_per_m2": 18.0, "asymmetry": 0.03, "Vzz_axis": "at right angles to c (towards a neighbouring Sb)", "isotope": "35Cl", "quadrupole_coupling_size_MHz": 35.6, "highest_NQR_line_MHz": 17.8}}}, "structure": {"cell": {"a": 7.001, "c": 9.948}, "sites": [["Rb", "4i", 0, 0.5, 0.2405], ["Pd", "1a", 0, 0, 0], ["Sb", "1d", 0.5, 0.5, 0.5], ["Cl", "2g", 0, 0, 0.234], ["Cl", "2h", 0.5, 0.5, 0.2488], ["Cl", "4j", 0.2372, 0.2372, 0], ["Cl", "4k", 0.2488, 0.2488, 0.5]], "relaxed_in": "r²SCAN+rVV10", "starting_structure": "a guess, made by putting other elements into another crystal's structure, and relaxing or resizing it with learned potentials"}, "ground_state": {"method": "r²SCAN+rVV10", "program": "dft", "energy_above_hull_meV_per_atom": 0, "magnetic_order": "ferromagnetic"}, "notes_on_the_results": {"notes": ["In 10²¹ V/m², Vzz comes out as +1.64 (asymmetry 0.00) at Pd. That isn't given as a value, since it's what is left of large parts that cancel, on which our codes have disagreed.", "By Löwdin's projections, Cl1's p orbital along the axis of Vzz holds 1.53 electrons, and the two across it 1.97 each on average; Cl3's p orbital along the axis of Vzz holds 1.54 electrons, and the two across it 1.96 each on average; Cl4's p orbital along the axis of Vzz holds 1.59 electrons, and the two across it 1.94 each on average. These counts move charge from anions to cations, so they compare only between sites with like neighbours, and to about 0.03 electron. In our tests such counts followed large changes of a gradient, but not always those of about 10%.", "At Rb and Sb, a coarser mesh of k-points may change the gradient by up to a quarter, or by 0.04 × 10²¹ V/m² where it is small.", "The remaining notes are on the crystal's structure and ground state.", "The ground state's Fermi level lies about 0.5 eV above a gap of about 1.2 eV, with 1 electron between them for every 18 atoms."]}, "run_times": {"this_property": ["r²SCAN+rVV10 single point with electric field gradients, 2 runs (18 atoms, spin-polarised): 67 s (245 k-points) and 83 s (392 k-points) on 16 vCPUs (Intel Xeon).", "r²SCAN+rVV10 single point (18 atoms, 490 k-points, spin-polarised): 3.2 min on 16 vCPUs (Intel Xeon).", "Together these used 91 vCPU-minutes."]}}